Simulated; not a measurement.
{"formula": "FeCo4", "space_group": "R-3m", "property": "Bader charges", "method": {"name": "r²SCAN, with Bader's analysis of the density", "program": "our DFT code", "known_error": "In our tests on over 100 crystals, our DFT code's and VASP's mean charges of an element differed by 0.01 e in the median, and by about 0.3 e at most, in perchlorates, where our DFT code's match a calculation with all the electrons."}, "notes": ["Sites are numbered by element in the order of the structure's list, and are given only where an element's atoms differ by 0.05 e or more.", "A Bader charge is not an oxidation state: in a salt it's usually smaller, and in an alloy it also counts how the atoms share the space.", "Our own script averages the atoms' charges, and gives any maximum of the density on a bond between two like atoms of a non-metal or metalloid to those atoms.", "Electrons between the atoms, as in an electride, count as an atom's unless the density has a maximum there.", "The remaining notes are on the crystal's structure and ground state.", "r²SCAN puts the magnetic metals Cr, Fe and Co too low in energy beside many of their compounds, so one that has been made can seem unstable, most of all where that element is among its competing phases.", "r²SCAN can give a metal moments that are too large, or that the real one lacks, and can choose the wrong order."], "structure": {"cell": {"a": 3.981, "c": 12.191}, "sites": [["Fe", "3a", 0, 0, 0], ["Co", "6c", 0, 0, 0.1979], ["Co", "6c", 0, 0, 0.4003]], "relaxed_in": "r²SCAN", "starting_structure": "a calculated one from the Alexandria database"}, "values": {"mean_charges_e": {"Fe": 0.26, "Co": -0.07}, "charges_of_unlike_sites_e": {"Co1": -0.04, "Co2": -0.09}, "mean_basin_volumes_Å3": {"Fe": 10.7, "Co": 11.3}}, "ground_state": {"method": "r²SCAN", "program": "our DFT code", "energy_above_hull_meV_per_atom": 9, "magnetic_order": "ferromagnetic"}, "run_times": {"this_property": ["Our DFT code, r²SCAN single point with Bader charges (5 atoms, 1,600 k-points, spin-polarised): 51 s on 4 vCPUs (AMD EPYC)."]}}